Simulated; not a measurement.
{"formula": "RuAl2", "space_group": "Fddd", "property": "pair of antisites", "of": {"defect": "Al and Ru on each other's sites", "charge": 0}, "method": {"name": "r²SCAN supercell, relaxed in a fixed cell", "program": "dft", "known_error": "It wasn't checked against measurement; in seven tests a larger cell changed it by up to 0.34 eV, and may change it by more where the two atoms aren't neighbours or leave their sites."}, "notes": ["Two nearby atoms of unlike elements, from among Al and Ru, were exchanged in a supercell of 96 atoms that repeats every 11.9 Å, and all atoms were relaxed in the fixed cell.", "This functional tends to spread holes that may really be localised, with a distortion and a deep level, and no starting structure was made to localise one.", "Only the neutral defect was calculated, though in a crystal with a gap a charged one may cost less.", "The remaining notes are on the crystal's structure and ground state.", "In an intermetallic compound, boride, carbide or silicide of a transition metal, the gap in r²SCAN can be too wide as well as too narrow."], "values": {"energy_to_exchange_two_nearby_atoms_eV": 4.55}, "structure": {"origin_choice": 2, "cell": {"a": 4.706, "b": 7.979, "c": 8.783}, "sites": [["Ru", "8a", 0.125, 0.125, 0.125], ["Al", "16f", 0.125, 0.454, 0.125]], "relaxed_in": "r²SCAN", "starting_structure": "a calculated one from the Materials Project"}, "ground_state": {"method": "r²SCAN", "program": "dft", "energy_above_hull_meV_per_atom": 0, "magnetic_order": "none"}, "notes_on_the_results": {"notes": ["The cheapest pair is Al–Ru (2.72 Å), whose exchange takes 4.55 eV.", "The mean distance to the atoms that were nearest to each site goes from 2.65 to 2.67 Å with Ru on Al's site and from 2.64 to 2.68 Å with Al on Ru's site.", "The crystal's gap in r²SCAN is 0.17 eV, and the swap leaves 2.0 holes in the valence band or near it. Electrons or holes crowd the band of so small a cell, and an estimate of that, 0.19 eV, has been taken off the energy. Even so, the swap's energy can lie 0.5 eV from a lone one's.", "A learned potential (PET-OMat) gave DFT its first guesses, and found no other low minimum by pushing the atoms around this pair, leaving aside any in which it goes back. Also relaxed: Al–Ru (2.63 Å), at the same energy; Al–Ru (2.57 Å), 0.25 eV higher."]}, "run_times": {"this_property": ["The learned potential PET-OMat, relaxations of a supercell with an antisite pair (96 atoms, 3 defect positions): 27 s on 16 vCPUs (Intel Xeon).", "r²SCAN relaxation in a fixed cell, 5 runs (96 atoms, 2×2×2 k-mesh): from 2.1 min (5 steps) to 9.5 min (7 steps) on 16 vCPUs (AMD EPYC), summing to 27 min.", "r²SCAN single point, 8 runs (96 atoms): from 2.1 min (2×2×2 k-mesh, spin-polarised) to 5.8 min (32 k-points, spin-polarised) on 16 vCPUs (AMD EPYC), summing to 25 min.", "r²SCAN single point (6 atoms, 128 k-points): 3 s on 4 vCPUs (Intel Xeon).", "Together these used 14 vCPU-hours.", "Its runs, timed or not, include those on the perfect crystal."]}}